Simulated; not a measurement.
{"material": "amorphous Si₀.₆Ba₀.₄O₁.₆ on Si₃Ge", "family": "amorphous insulators on silicon, germanium and other cubic channels", "design": {"channel": "Si3Ge", "host": "Si", "guest": "Ba", "share": 0.4, "nitrogen": 0}, "what": "one cell of amorphous Si₀.₆Ba₀.₄O₁.₆", "formula": "Ba16O64Si24", "method": "Quenched from the melt with the learned potential PET-MAD, which also gave the vibrations, and relaxed with its cell in r²SCAN (our DFT code). The gap with vibrations is from one snapshot, so its difference from the gap at rest is noisy. A gap is at Γ. It passes over one filled level for every 20 anions, and up to as many empty ones that are spread over fewer than ten atoms. The optical permittivity is from r²SCAN in VASP.", "check_against_measurements": {"summary": "This method failed its check, against internal photoemission from one group on 12 channels and photoemission from seven groups on silicon. Between channels, a change in the insulator's conduction edge over the channel's valence edge was 0.68 eV off (root mean square), where 0.5 was allowed and predicting no change gives 0.70. A change of insulator was 0.69 eV off for electrons, against 0.64, and 0.87 for holes, against 0.92. Without silica, both were about twice as far off as predicting no change. Against internal photoemission, the conduction edges of insulators other than silica lay 0.5 eV too low on silicon, on average, and 0.5 eV too high on germanium. Barriers for holes were 0.7 eV too high on average, and Al₂O₃'s and HfO₂'s on silicon 0.9 to 2.3 eV too high. Nine of the alloy channels weren't compared, SiGe among them. The channel's gap, which the barrier for electrons subtracts, is unchecked, as are the density, the permittivity and the bonds.", "properties": {}}, "caveats": ["By our own rule, a cell is partly crystallised if its cations' strongest Bragg peak is over half a perfect crystal's. Glassy ones have 0.15 to 0.4 of it, and some lie between.", "The hybrid's gaps of these glasses can miss those of real films by about 2 eV either way. Silica's is 9.9 eV against a measured 8.9 (Afanas'ev and Stesmans, 2000)."], "quench_ps": 13.8, "partly_crystallised": false, "density_g_cm3": 3.626, "optical_permittivity_zz": 2.537, "gap_ev": {"r2scan": 4.486, "hse06": 5.5, "dielectric_dependent_pbe0": 7.603, "dielectric_dependent_pbe0_with_vibrations": 7.499}, "cations": {"Ba": {"anions_around": 6.375, "median_bond_angstrom": 2.723}, "Si": {"anions_around": 4.0, "median_bond_angstrom": 1.646}}, "largest_force_left_ev_angstrom": 0.05, "structure_from_learned_potential": {"lattice_angstrom": [[12.244, 0.0, 0.0], [0.0, 12.244, 0.0], [0.0, 0.0, 12.244]], "sites_fractional": [["O", 0.1444, 0.516, 0.3604], ["O", 0.9209, 0.1815, 0.8187], ["Si", 0.7197, 0.6269, 0.8868], ["O", 0.6475, 0.5707, 0.7818], ["Ba", 0.1988, 0.1182, 0.4978], ["Si", 0.4597, 0.4069, 0.9898], ["O", 0.4735, 0.9006, 0.7088], ["O", 0.8553, 0.8072, 0.1074], ["Si", 0.4657, 0.8444, 0.2264], ["O", 0.5786, 0.0721, 0.6479], ["O", 0.6003, 0.1616, 0.1578], ["Si", 0.0668, 0.9282, 0.7067], ["Si", 0.4503, 0.0236, 0.6635], ["O", 0.9412, 0.9463, 0.6508], ["O", 0.9816, 0.154, 0.5766], ["Si", 0.4962, 0.1854, 0.087], ["Ba", 0.7288, 0.9476, 0.7889], ["O", 0.4417, 0.0776, 0.0272], ["Si", 0.2973, 0.8348, 0.042], ["O", 0.1593, 0.9473, 0.6188], ["Si", 0.9751, 0.0807, 0.8915], ["Si", 0.8164, 0.2569, 0.8553], ["Ba", 0.7585, 0.0018, 0.11], ["Ba", 0.1786, 0.801, 0.3157], ["O", 0.412, 0.8694, 0.9738], ["Si", 0.8765, 0.4362, 0.9135], ["O", 0.3861, 0.1016, 0.7411], ["O", 0.3978, 0.2339, 0.1681], ["Si", 0.7069, 0.6576, 0.6962], ["O", 0.3426, 0.8318, 0.1723], ["O", 0.1042, 0.9935, 0.3413], ["Si", 0.6613, 0.0935, 0.5429], ["O", 0.5201, 0.4077, 0.5016], ["Ba", 0.8829, 0.7658, 0.4957], ["O", 0.9507, 0.8483, 0.2994], ["O", 0.4101, 0.0058, 0.5338], ["Si", 0.0591, 0.5544, 0.4573], ["Ba", 0.5242, 0.2408, 0.3537], ["O", 0.7065, 0.1953, 0.8355], ["O", 0.9646, 0.4663, 0.1945], ["O", 0.5405, 0.4997, 0.0237], ["Ba", 0.199, 0.6768, 0.6577], ["Ba", 0.2414, 0.1263, 0.9265], ["O", 0.3016, 0.4373, 0.4692], ["Ba", 0.1335, 0.5341, 0.0612], ["O", 0.9153, 0.0606, 0.2405], ["O", 0.4156, 0.6984, 0.6698], ["Ba", 0.0315, 0.8282, 0.965], ["O", 0.7768, 0.0471, 0.5881], ["O", 0.2933, 0.3971, 0.2613], ["O", 0.067, 0.0215, 0.809], ["O", 0.2539, 0.5358, 0.8008], ["Si", 0.9749, 0.9828, 0.3251], ["Si", 0.3973, 0.3739, 0.5366], ["O", 0.6274, 0.7633, 0.6774], ["O", 0.5163, 0.8225, 0.5103], ["O", 0.0004, 0.4692, 0.9124], ["O", 0.5231, 0.7344, 0.2553], ["O", 0.2353, 0.3144, 0.8026], ["Si", 0.9113, 0.0473, 0.5649], ["O", 0.3759, 0.4073, 0.6652], ["O", 0.0709, 0.6872, 0.4648], ["O", 0.3845, 0.2441, 0.5156], ["Si", 0.2166, 0.4027, 0.3727], ["Ba", 0.0496, 0.3428, 0.7029], ["O", 0.759, 0.6173, 0.5865], ["O", 0.7653, 0.4703, 0.2973], ["O", 0.2075, 0.9267, 0.0276], ["O", 0.8828, 0.9922, 0.9231], ["O", 0.7942, 0.5357, 0.9483], ["Si", 0.5005, 0.7887, 0.6394], ["O", 0.3463, 0.4143, 0.0602], ["Ba", 0.001, 0.2471, 0.1727], ["Ba", 0.44, 0.6551, 0.8844], ["O", 0.0505, 0.719, 0.1596], ["Ba", 0.5329, 0.2646, 0.7489], ["O", 0.1466, 0.2949, 0.3851], ["Ba", 0.657, 0.6134, 0.1588], ["O", 0.0777, 0.5035, 0.5758], ["O", 0.9129, 0.9864, 0.4456], ["O", 0.9355, 0.5218, 0.412], ["Si", 0.8867, 0.5195, 0.2839], ["O", 0.6468, 0.6988, 0.9631], ["O", 0.4402, 0.9243, 0.3347], ["Si", 0.9303, 0.7558, 0.1997], ["O", 0.8375, 0.3786, 0.7919], ["O", 0.503, 0.2791, 0.9906], ["O", 0.8433, 0.3183, 0.9758], ["O", 0.537, 0.9199, 0.1413], ["Si", 0.3005, 0.3258, 0.1504], ["O", 0.2622, 0.7147, 0.004], ["O", 0.6055, 0.0156, 0.4453], ["Ba", 0.7297, 0.4271, 0.499], ["O", 0.423, 0.4214, 0.8618], ["O", 0.8662, 0.6554, 0.2637], ["Si", 0.3097, 0.4198, 0.7824], ["O", 0.0654, 0.8081, 0.7592], ["O", 0.1911, 0.2786, 0.1029], ["O", 0.7922, 0.7006, 0.7947], ["Si", 0.5035, 0.9575, 0.0159], ["O", 0.039, 0.1301, 0.9923], ["O", 0.6115, 0.9687, 0.9484], ["Si", 0.4946, 0.9393, 0.4532], ["O", 0.6689, 0.2164, 0.5071]]}, "structure_after_r2scan": {"lattice_angstrom": [[12.267, -0.36, -0.148], [-0.36, 11.885, -0.656], [-0.148, -0.656, 12.286]], "sites_fractional": [["O", 0.1679, 0.5037, 0.3664], ["O", 0.923, 0.1839, 0.8407], ["Si", 0.7035, 0.6415, 0.8924], ["O", 0.6464, 0.5758, 0.772], ["Ba", 0.2015, 0.1367, 0.5425], ["Si", 0.4469, 0.3814, 0.9814], ["O", 0.5042, 0.9278, 0.6961], ["O", 0.8598, 0.8036, 0.1004], ["Si", 0.4532, 0.8217, 0.2076], ["O", 0.5759, 0.1169, 0.633], ["O", 0.5913, 0.1681, 0.1569], ["Si", 0.0491, 0.932, 0.7099], ["Si", 0.459, 0.0444, 0.6544], ["O", 0.9302, 0.9672, 0.6553], ["O", 0.9755, 0.1768, 0.5855], ["Si", 0.4851, 0.173, 0.0844], ["Ba", 0.7251, 0.977, 0.7932], ["O", 0.4333, 0.0507, 0.0276], ["Si", 0.2868, 0.8154, 0.0175], ["O", 0.1502, 0.9527, 0.6361], ["Si", 0.9799, 0.0906, 0.9148], ["Si", 0.8202, 0.2602, 0.8713], ["Ba", 0.7569, 0.9924, 0.1204], ["Ba", 0.1844, 0.8177, 0.3142], ["O", 0.4082, 0.8398, 0.9591], ["Si", 0.8664, 0.46, 0.9125], ["O", 0.3845, 0.1126, 0.7336], ["O", 0.3857, 0.2233, 0.1636], ["Si", 0.7121, 0.6701, 0.7018], ["O", 0.3291, 0.816, 0.15], ["O", 0.1042, 0.0064, 0.3604], ["Si", 0.6626, 0.1049, 0.5325], ["O", 0.5371, 0.4188, 0.5435], ["Ba", 0.9136, 0.7661, 0.5093], ["O", 0.9536, 0.8441, 0.3016], ["O", 0.4098, 0.9999, 0.5273], ["Si", 0.0735, 0.5588, 0.445], ["Ba", 0.5052, 0.2194, 0.3555], ["O", 0.7067, 0.1927, 0.8541], ["O", 0.9696, 0.4514, 0.185], ["O", 0.5426, 0.4587, 0.9403], ["Ba", 0.1972, 0.6809, 0.6677], ["Ba", 0.2541, 0.1116, 0.9026], ["O", 0.3151, 0.4516, 0.5108], ["Ba", 0.1301, 0.525, 0.0568], ["O", 0.9207, 0.0598, 0.2531], ["O", 0.4142, 0.715, 0.676], ["Ba", 0.0088, 0.806, 0.9465], ["O", 0.771, 0.065, 0.5911], ["O", 0.3468, 0.3946, 0.3055], ["O", 0.0573, 0.0142, 0.828], ["O", 0.2248, 0.5018, 0.7786], ["Si", 0.9755, 0.9851, 0.3358], ["Si", 0.4117, 0.3808, 0.564], ["O", 0.6315, 0.766, 0.6698], ["O", 0.5085, 0.809, 0.5045], ["O", 0.9844, 0.5145, 0.8992], ["O", 0.503, 0.7065, 0.2225], ["O", 0.2059, 0.2753, 0.7417], ["Si", 0.904, 0.0623, 0.5707], ["O", 0.3947, 0.3994, 0.7], ["O", 0.1014, 0.6951, 0.46], ["O", 0.3883, 0.2498, 0.5195], ["Si", 0.2469, 0.403, 0.3967], ["Ba", 0.0308, 0.3745, 0.7004], ["O", 0.7819, 0.6251, 0.6028], ["O", 0.7668, 0.461, 0.2836], ["O", 0.2049, 0.9099, 0.9985], ["O", 0.8833, 0.0049, 0.9483], ["O", 0.7782, 0.5531, 0.9481], ["Si", 0.5065, 0.7971, 0.637], ["O", 0.4166, 0.4271, 0.1075], ["Ba", 0.042, 0.2438, 0.2095], ["Ba", 0.4276, 0.6266, 0.8627], ["O", 0.0518, 0.7192, 0.1499], ["Ba", 0.5895, 0.3284, 0.7538], ["O", 0.1765, 0.2869, 0.3918], ["Ba", 0.6379, 0.5739, 0.1437], ["O", 0.0693, 0.5145, 0.5628], ["O", 0.9081, 0.988, 0.4517], ["O", 0.9476, 0.537, 0.391], ["Si", 0.8882, 0.5146, 0.265], ["O", 0.6193, 0.6928, 0.9736], ["O", 0.4316, 0.8967, 0.3286], ["Si", 0.9319, 0.752, 0.1896], ["O", 0.8239, 0.3743, 0.7961], ["O", 0.4806, 0.2508, 0.9817], ["O", 0.8485, 0.3495, 0.9831], ["O", 0.5294, 0.9053, 0.1389], ["Si", 0.3317, 0.3483, 0.1762], ["O", 0.2465, 0.6894, 0.969], ["O", 0.6031, 0.0034, 0.4424], ["Ba", 0.7408, 0.4334, 0.4811], ["O", 0.3384, 0.3779, 0.9012], ["O", 0.8626, 0.6444, 0.235], ["Si", 0.2841, 0.3857, 0.7757], ["O", 0.0264, 0.8008, 0.7288], ["O", 0.2121, 0.3455, 0.1284], ["O", 0.7779, 0.7278, 0.8186], ["Si", 0.5013, 0.9349, 0.0128], ["O", 0.0615, 0.1541, 0.0053], ["O", 0.6111, 0.9514, 0.9525], ["Si", 0.4897, 0.9233, 0.4482], ["O", 0.6826, 0.2184, 0.4788]]}, "run_times": ["r²SCAN and HSE06 on the channel's crystal in our DFT code (8 atoms): 120 s on 16 vCPUs (Intel Xeon).", "melt, quench and vibrations of the glass with PET-MAD, 6 runs (104 atoms): 977 to 2,021 s each on 4 vCPUs (AMD EPYC, Intel Xeon).", "r²SCAN relaxation of the glass in our DFT code, 6 runs (104 atoms): 149 to 1,485 s each on 16 vCPUs (AMD EPYC, Intel Xeon).", "levels of the glass in our DFT code, once with HSE06 and twice with dielectric-dependent PBE0, 6 runs (104 atoms): 160 to 282 s each on 16 vCPUs (AMD EPYC).", "melt and quench of the insulator on the channel with PET-MAD, 10 runs (221 atoms): 828 to 1,440 s each on 16 vCPUs (AMD EPYC).", "r²SCAN relaxation of the stack in our DFT code, 10 runs (221 atoms): 149 to 398 s each on 16 vCPUs (AMD EPYC, Intel Xeon)."]}